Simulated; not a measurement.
{"formula": "K3Pb2NpSe6", "space_group": "C2/m", "property": "magnetic ground state among collinear orders", "method": {"name": "r²SCAN+rVV10", "program": "dft", "known_error": "On compounds of Ce, Yb and the actinides in our tests, it told rightly whether a magnet has a net moment or is an antiferromagnet in 29 of 41, and gave moments to 30 of 43 that have no magnetic order."}, "notes": ["The moments are spins alone, and a site's is that within a sphere whose radius is about 0.4 of its atom's shortest bond.", "A label such as Se1 counts that element's sites, in the structure's order.", "The values with spin–orbit coupling rest on a further run, with no atom moved and the spins started along c. All the others leave it out. A small change in an actinide's spin doesn't show that the coupling matters little.", "A partly filled 5f shell has several states in r²SCAN, and a calculation can end in one that is up to 0.1 eV per atom above the lowest, with another gap and another ranking of the magnetic orders.", "The moments on neptunium are the spins alone, without the orbital moment, which opposes the spin and is usually as large or larger. The real moments on neptunium, and their order, may be quite different, or they may vanish.", "The fillings of the 5f orbitals in these states weren't compared, so some of the difference between them may not be a coupling of the spins.", "r²SCAN+rVV10 can give a metal moments that are too large, or that the real one lacks, and can choose the wrong order."], "caution": "Some of these results are doubtful; see the notes after them.", "structure": {"cell": {"a": 7.483, "b": 12.908, "c": 7.904, "beta": 108.3}, "sites": [["K", "2a", 0, 0, 0], ["K", "4g", 0, 0.3254, 0], ["Pb", "4h", 0, 0.1654, 0.5], ["Np", "2d", 0, 0.5, 0.5], ["Se", "4i", 0.2612, 0, 0.7142], ["Se", "8j", 0.2262, 0.3437, 0.7114]], "relaxed_in": "r²SCAN+rVV10", "starting_structure": "a calculated one from the Alexandria database"}, "values": {"magnetic_order": "antiferromagnetic", "net_moment_μB_per_formula_unit": 0.0, "site_moments_μB": {"Np": [2.95, -2.95], "Se1": [0.07, -0.07], "Se2": [0.07, -0.07]}, "with_spin_orbit": {"sizes_of_spin_moments_μB": {"Np": 2.74}}, "without_it_on_the_same_k_points": {"sizes_of_spin_moments_μB": {"Np": 2.95}}}, "ground_state": {"method": "r²SCAN+rVV10", "program": "dft", "energy_above_hull_meV_per_atom": 9}, "notes_on_the_results": {"notes": ["By their coarse meshes of k-points, the list's energies can be several meV off.", "Spins are opposed in all of the Np–Np pairs at 7.46 Å and in none at 7.48 Å. The spins form alternating (010) layers, 6.5 Å apart. With its spins parallel, the net moment is 2.00 μB per formula unit, which counts the spin outside the spheres too.", "This is the lowest state found from seven collinear starts. The list's distances and energies, per Np, are from rougher runs with fewer k-points, on the structure relaxed from parallel spins. With the two compared states relaxed and with the full k-points, this state lies 92 meV per Np below parallel spins. The list leaves out further states, from +3.6 up.", "The ground state's Fermi level lies about 0.3 eV below a gap of about 0.8 eV, with 2 holes between them for every 24 atoms. r²SCAN puts the filled 5f levels of neptunium too high and the empty ones too low, which can close a gap."]}}